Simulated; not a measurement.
{"formula": "Rb2PaI4Br2", "space_group": "C2/m", "property": "Bader charges", "method": {"name": "r²SCAN+rVV10, with Bader's analysis of the density", "program": "our DFT code", "known_error": "In our tests on over 100 crystals, our DFT code's and VASP's mean charges of an element differed by 0.01 e in the median, and by about 0.3 e at most, in perchlorates, where our DFT code's match a calculation with all the electrons."}, "notes": ["A Bader charge is not an oxidation state: in a salt it's usually smaller, and in an alloy it also counts how the atoms share the space.", "Our own script averages the atoms' charges, and gives any maximum of the density on a bond between two like atoms of a non-metal or metalloid to those atoms.", "The values leave out spin–orbit coupling.", "The remaining notes are on the crystal's structure and ground state.", "Few compounds of Pa have been made, so a missing competing phase is likelier than usual.", "A partly filled 5f shell has several states in r²SCAN, and a calculation can end in one that is up to 0.1 eV per atom above the lowest, with another gap and another ranking of the magnetic orders.", "r²SCAN puts the filled 5f levels of protactinium too high and the empty ones too low, so the real gap may be much wider than r²SCAN's, as it was by 1.5 to 2 eV in our tests of three dioxides.", "With spin–orbit coupling a gap in r²SCAN+rVV10 is usually too narrow, so it needn't be nearer the real one than the gap without.", "r²SCAN+rVV10 can choose the wrong magnetic order, or give one to a crystal that really has none."], "caution": "The crystal's structure or ground state is in some doubt; see the notes after the results.", "structure": {"cell": {"a": 13.688, "b": 8.317, "c": 8.442, "beta": 128.54}, "sites": [["Rb", "4i", 0.2486, 0, 0.7736], ["Pa", "2a", 0, 0, 0], ["I", "8j", 0.0384, 0.2556, 0.2909], ["Br", "4i", 0.2533, 0, 0.1886]], "relaxed_in": "r²SCAN+rVV10", "starting_structure": "a calculated one from the Alexandria database"}, "values": {"mean_charges_e": {"Rb": 0.86, "Pa": 2.16, "I": -0.64, "Br": -0.67}, "mean_basin_volumes_Å3": {"Rb": 31.6, "Pa": 21.5, "I": 52.2, "Br": 41.1}}, "ground_state": {"method": "r²SCAN+rVV10", "program": "our DFT code", "energy_above_hull_meV_per_atom": 6, "magnetic_order": "antiferromagnetic", "kind_of_order_is_decided_in_this_method": false}, "notes_on_the_results": {"notes": ["The remaining notes are on the crystal's structure and ground state.", "The ground state's moments on protactinium are the spins alone, without the orbital moments that spin–orbit coupling brings. The real moments on protactinium, and their order, may be quite different, or they may vanish.", "The magnetic order is undecided, since the lowest states are too close to rank with confidence. The spins lie 8.0 Å or more apart and hardly couple, so they would be paramagnetic at all but the lowest temperatures.", "The gap depends on the order: in r²SCAN+rVV10 and on the same k-points, another state, with a net moment of 1.0 μB per formula unit, has a gap that is 0.07 eV narrower."]}, "run_times": {"this_property": ["Our DFT code, r²SCAN+rVV10 single point with Bader charges (18 atoms, 64 k-points, spin-polarised): 79 s on 16 vCPUs (AMD EPYC)."]}}